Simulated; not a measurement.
{"formula": "GdCr3(BO3)4", "space_group": "R32", "property": "electric field gradients and quadrupole couplings", "method": {"name": "r²SCAN+U (U = 1 eV on Cr)", "program": "dft", "known_error": "In our tests on 74 crystals, none a known magnet or with a U, 83 quadrupole couplings lay typically 10% from the measured ones, but small ones can be far off, and in four salts with nearly degenerate d orbitals Fe's Mössbauer splittings were mostly 1.6 to 3 times too large."}, "notes": ["The gradients are for atoms at rest. Vzz is the tensor's principal value of largest size. A coupling is the size of eQVzz/h, for the isotope's tabulated quadrupole moment Q (Stone, IAEA, INDC(NDS)-0833, 2021). A site's number counts its element's sites in the structure's order.", "Spin–orbit coupling is left out, which can move the gradients at and beside Gd. In our tests it moved some heavy elements' by next to nothing, and Bi's in Bi₂Se₃ by over half.", "The gradient at Gd is less sure than the known error says: in our tests on three metals, Gd's was 0.4 to 1.6 times the measured one.", "The gradients are those of the magnetic state, whose order, uneven filling of the orbitals or slight distortion can give a site a gradient or an asymmetry that the structure's symmetry forbids. Where it makes a site's atoms differ, the largest is given. An NQR line leaves out the hyperfine field of that order, which would split it.", "The remaining notes are on the crystal's structure and ground state.", "In our tests on oxides, the gap in r²SCAN with a U missed measured ones by 0.5 eV on average, and was about as often too wide as too narrow.", "r²SCAN+U can choose the wrong magnetic order, or give one to a crystal that really has none."], "caution": "Some of these results are doubtful; see the notes after them.", "structure": {"cell": {"a": 9.497, "c": 7.505}, "sites": [["Gd", "3a", 0, 0, 0], ["Cr", "9d", 0.4448, 0, 0], ["B", "3b", 0, 0, 0.5], ["B", "9e", 0.5567, 0, 0.5], ["O", "9e", 0.145, 0, 0.5], ["O", "9e", 0.4112, 0, 0.5], ["O", "18f", 0.0289, 0.8139, 0.1832]], "relaxed_in": "r²SCAN+U (U = 1 eV on Cr)", "starting_structure": "a calculated one from the Materials Project"}, "values": {"sites": {"Gd": {"Vzz_1e21_V_per_m2": -8.6, "asymmetry": 0.0, "isotope": "155Gd", "quadrupole_coupling_size_MHz": 264, "highest_NQR_line_MHz": 132}, "Cr": {"Vzz_1e21_V_per_m2": -0.9, "asymmetry": 0.71, "isotope": "53Cr", "quadrupole_coupling_size_MHz": 3.27, "highest_NQR_line_MHz": 1.76}, "B1": {"Vzz_1e21_V_per_m2": 2.83, "asymmetry": 0.0, "Vzz_axis": "along c", "isotope": "11B", "quadrupole_coupling_size_MHz": 2.77, "highest_NQR_line_MHz": 1.39}, "B2": {"Vzz_1e21_V_per_m2": 2.76, "asymmetry": 0.12, "Vzz_axis": "at 88° to its shortest bond (to O)", "isotope": "11B", "quadrupole_coupling_size_MHz": 2.71, "highest_NQR_line_MHz": 1.36}, "O1": {"Vzz_1e21_V_per_m2": -8.61, "asymmetry": 0.49, "isotope": "17O", "quadrupole_coupling_size_MHz": 5.33, "highest_NQR_line_MHz": 1.53}, "O2": {"Vzz_1e21_V_per_m2": -6.44, "asymmetry": 0.7, "isotope": "17O", "quadrupole_coupling_size_MHz": 3.99, "highest_NQR_line_MHz": 1.11}, "O3": {"Vzz_1e21_V_per_m2": -6.39, "asymmetry": 0.89, "isotope": "17O", "quadrupole_coupling_size_MHz": 3.96, "highest_NQR_line_MHz": 1.07}}}, "ground_state": {"method": "r²SCAN+U", "program": "dft", "energy_above_hull_meV_per_atom": 9, "magnetic_order": "ferromagnetic"}, "notes_on_the_results": {"notes": ["By Löwdin's projections, B1's p orbital along the axis of Vzz holds 0.50 electrons, and the two across it 0.63 each on average; B2's p orbital along the axis of Vzz holds 0.51 electrons, and the two across it 0.64 each on average. These counts move charge from anions to cations, so they compare only between sites with like neighbours, and to about 0.03 electron. In our tests an imbalance of under 0.2 electron followed the gradient poorly.", "Where the asymmetry is near 1, Vzz's sign and axis say little."]}, "run_times": {"this_property": ["r²SCAN+U single point with electric field gradients (20 atoms, 256 k-points, spin-polarised): 62 s on 16 vCPUs (AMD EPYC).", "r²SCAN+U single point (20 atoms, 256 k-points, spin-polarised): 58 s on 16 vCPUs (AMD EPYC).", "Together these used 32 vCPU-minutes."]}}